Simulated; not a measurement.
{"material": "amorphous SiO₂/largely crystalline HfO₂ with an oxide layer of 50% Ce and 50% Mg", "family": "dipole layers between amorphous silica and largely crystalline hafnia", "design": {"dopant": "Ce", "codopant": "Mg", "share": 50}, "added_cations_1e14_per_cm2": {"Ce": 3.63, "Mg": 3.63}, "method": "Learned potentials made this structure. NEP89 quenched the two films, and PET-MAD relaxed them, and then, with every mass set to 25 u, melted the middle of the stack at 5000 K, held it at 3200 K for 4.5 ps, cooled it to 1400 K in 9 ps and then to 100 K, and relaxed it. r²SCAN at 500 eV (PAW, Γ point, dipole correction) then relaxed it for up to 12 steps, towards 0.12 eV/Å. Atoms tagged 0 stayed where the potentials put them, and those tagged 2 moved as one body. The undoped stacks' and crystalline oxides' values were calculated beforehand in the DFT code, with the same PAW files. A threshold shift is the vacuum step of a blank, which is the same stack with a layer of HfO₂, less this stack's.", "check_against_measurements": "This method missed its check: for six elements, differences between mean shifts were 0.32 V off, where 0.25 was allowed and predicting no change gives 0.44. That supports a large change's direction, and not its size. The other quantities are unchecked. No measured shift was compared for Ce.", "limits": "There is no silicon channel, gate metal or fixed charge, and the layer was put at the interface by hand. The potentials have no explicit long-range electrostatics. PET-MAD's energies favour large dipoles more than r²SCAN's do, so it probably exaggerates differences between layers. The slab's free faces can set its gap. The melt's height is fixed by an assumed volume for each oxide, which the added thickness mostly repeats.", "note": "This is one small glass. Its step scatters from glass to glass by 0.6 to 1.2 V, depending on the layer, so only the mean of many is a prediction. A state's shares are as the DFT code divides it among the atoms, and another division would give other shares.", "zero_of_the_shifts": "The blank only adds HfO₂ to HfO₂, which should shift nothing, yet its vacuum step lies 0.26 ± 0.05 V from that of the stack with no layer, for an unknown cause. So the zero of these shifts is unsure by about that much, and those from the blank were mostly more negative than the measured ones.", "threshold_shift_of_all_cells_V": {"mean": -0.422, "standard_error": 0.064, "cells": 125, "mean_from_the_stack_with_no_layer": -0.147}, "r2SCAN": {"vacuum_step_hafnia_less_silica_eV": -1.164, "slab_gap_eV": 1.15, "highest_filled_state_shares": {"O": 0.88, "Si": 0.01, "Hf": 0.01, "Ce": 0.09, "Mg": 0.01}, "lowest_empty_state_shares": {"O": 0.05, "Si": 0.0, "Hf": 0.0, "Ce": 0.95, "Mg": 0.0}, "threshold_shift_V": -0.691, "largest_force_left_eV_per_angstrom": 0.261, "dopants": {"Ce": {"effective_coordination_number": 4.73, "oxygen_bond_angstrom": 2.25, "share_of_its_oxygens_on_Si": 0.53, "share_of_its_oxygens_on_Hf": 0.47}, "Mg": {"effective_coordination_number": 4.42, "oxygen_bond_angstrom": 2.046, "share_of_its_oxygens_on_Si": 0.35, "share_of_its_oxygens_on_Hf": 0.65}}, "Si_O_Si_bridges": 42, "oxygens_on_one_Si": 12, "O_O_bonds": 0}, "structure_from_the_learned_potentials": {"cell_angstrom": [10.5, 10.5, 29.0], "elements": "O O O O O O O O O O Si O O Si O Si O Si Si Si O O Si O Si Si O O O O O O O O O Si Si Si Si O O O O Si Si Si Si O O O O O O Si O Si Si Si O Si Si O O O Si O O O O O O O Hf O O Hf O O O Hf Hf O Hf O Hf Hf Hf Hf O Hf O O Hf O O O Hf Hf Hf O O O O O O O O O O O O Hf Hf O Hf Hf O O O Hf O O Hf O O O O O Hf O O O O O O Hf O O Hf O O O O Hf Ce O O O O O O Mg O Mg Ce O Mg Ce Mg O O O O Ce", "tags": "00000010100110011001011100111000000101111111001101010010101110101011111111121122221111221121212211222221111222121122121111112121212212212211222211111111111111111111", "positions_angstrom": [[5.554, 1.892, 6.375], [6.562, 4.452, 5.866], [10.26, 9.547, 7.812], [0.335, 1.472, 8.931], [4.855, 10.169, 7.739], [3.696, 0.195, 5.398], [10.261, 7.328, 10.196], [0.95, 10.071, 5.485], [1.413, 9.178, 12.584], [6.982, 8.707, 7.84], [5.445, 3.518, 6.669], [2.483, 5.263, 12.839], [3.213, 3.39, 11.341], [2.313, 3.588, 6.302], [0.058, 5.784, 8.078], [3.448, 7.398, 9.767], [4.924, 1.345, 11.465], [0.138, 5.9, 6.463], [1.889, 1.726, 8.534], [2.068, 9.773, 11.25], [4.656, 7.613, 8.644], [2.071, 7.167, 8.954], [2.135, 4.551, 14.324], [7.871, 3.75, 9.908], [2.177, 0.62, 5.858], [10.296, 10.442, 9.14], [7.835, 5.875, 12.539], [5.592, 9.834, 18.655], [7.331, 1.371, 10.616], [8.821, 9.131, 5.781], [3.919, 3.954, 6.211], [5.776, 3.847, 8.259], [0.394, 7.495, 6.113], [2.238, 0.575, 7.467], [6.264, 9.827, 5.599], [6.721, 0.468, 14.26], [7.304, 8.705, 6.226], [3.451, 1.812, 11.064], [0.75, 6.326, 9.418], [10.057, 9.513, 14.65], [9.12, 9.828, 10.087], [6.237, 5.633, 10.223], [3.245, 8.678, 10.815], [2.628, 4.91, 11.266], [7.601, 5.665, 6.309], [6.919, 4.729, 9.063], [6.208, 0.359, 11.183], [5.233, 0.971, 14.677], [7.612, 5.646, 7.931], [3.637, 6.046, 10.666], [9.173, 5.46, 5.862], [2.505, 0.737, 11.806], [2.057, 3.175, 7.85], [10.387, 9.056, 6.269], [1.115, 9.886, 9.982], [5.102, 0.3, 6.255], [6.836, 6.542, 11.418], [5.566, 8.991, 8.605], [1.252, 5.106, 10.406], [0.15, 8.599, 13.467], [7.658, 2.836, 11.258], [7.103, 7.134, 5.772], [6.724, 10.4, 12.676], [1.957, 2.213, 5.436], [9.14, 8.334, 10.804], [1.336, 4.87, 5.952], [5.837, 9.693, 10.093], [5.716, 7.281, 12.346], [9.12, 2.91, 12.001], [9.398, 8.449, 12.406], [3.126, 1.595, 9.525], [6.906, 9.585, 15.151], [10.286, 0.01, 19.527], [8.148, 9.996, 19.445], [10.344, 8.586, 18.731], [1.37, 7.218, 22.069], [0.615, 4.455, 19.33], [2.792, 3.139, 18.294], [8.369, 5.852, 23.545], [10.12, 4.553, 23.174], [4.872, 1.969, 22.072], [4.872, 5.849, 23.541], [8.189, 5.687, 16.94], [3.007, 6.128, 18.036], [2.703, 4.875, 19.468], [6.672, 1.076, 19.229], [6.618, 9.802, 23.171], [6.622, 4.556, 23.172], [6.642, 3.266, 12.47], [6.32, 5.006, 19.558], [6.618, 8.329, 21.779], [7.687, 1.761, 14.661], [1.369, 1.967, 22.073], [8.522, 4.867, 19.091], [1.368, 8.658, 23.594], [8.368, 0.6, 23.549], [4.947, 10.082, 16.546], [9.722, 3.079, 18.745], [10.118, 9.803, 23.172], [3.121, 3.079, 21.788], [10.12, 3.079, 21.786], [8.367, 8.659, 23.591], [4.873, 3.409, 23.598], [1.492, 6.938, 19.914], [1.136, 1.762, 19.968], [5.423, 7.052, 19.86], [4.823, 1.596, 19.97], [4.866, 0.6, 23.544], [10.12, 8.329, 21.782], [3.12, 8.33, 21.782], [6.606, 0.915, 17.142], [8.369, 7.217, 22.067], [2.196, 8.136, 18.203], [8.523, 2.004, 19.977], [4.869, 7.218, 22.067], [3.121, 4.553, 23.174], [3.627, 0.894, 17.194], [1.37, 5.848, 23.542], [3.977, 8.402, 17.23], [6.841, 8.364, 19.21], [0.898, 7.281, 13.97], [6.629, 3.057, 18.524], [10.078, 6.331, 19.421], [2.991, 3.201, 14.504], [8.37, 3.41, 23.599], [0.518, 4.493, 14.559], [10.117, 5.8, 21.586], [5.231, 3.44, 15.875], [8.37, 1.966, 22.074], [4.568, 4.371, 19.912], [1.369, 3.407, 23.602], [3.112, 0.551, 21.588], [8.878, 3.589, 16.935], [3.12, 5.802, 21.588], [10.115, 0.551, 21.589], [2.994, 1.27, 19.165], [4.869, 8.657, 23.595], [6.617, 0.551, 21.588], [6.936, 2.782, 16.513], [1.963, 9.975, 19.066], [1.367, 0.599, 23.546], [6.621, 5.801, 21.584], [6.622, 3.08, 21.785], [3.118, 9.804, 23.172], [7.041, 7.438, 14.208], [2.672, 5.76, 15.314], [7.693, 7.685, 10.607], [6.262, 5.637, 17.649], [3.878, 9.204, 14.719], [7.683, 7.817, 17.468], [8.862, 6.972, 15.342], [0.687, 6.346, 15.683], [8.351, 7.215, 20.044], [4.536, 6.385, 16.83], [3.349, 7.593, 13.875], [10.115, 6.224, 17.409], [4.996, 2.85, 13.962], [9.546, 8.894, 16.656], [3.506, 2.766, 16.468], [5.269, 6.873, 15.054], [7.479, 4.754, 15.219], [1.161, 8.172, 16.535], [10.014, 1.112, 17.95], [8.771, 3.955, 13.766]]}, "structure_after_r2SCAN": {"cell_angstrom": [10.5, 10.5, 29.0], "elements": "O O O O O O O O O O Si O O Si O Si O Si Si Si O O Si O Si Si O O O O O O O O O Si Si Si Si O O O O Si Si Si Si O O O O O O Si O Si Si Si O Si Si O O O Si O O O O O O O Hf O O Hf O O O Hf Hf O Hf O Hf Hf Hf Hf O Hf O O Hf O O O Hf Hf Hf O O O O O O O O O O O O Hf Hf O Hf Hf O O O Hf O O Hf O O O O O Hf O O O O O O Hf O O Hf O O O O Hf Ce O O O O O O Mg O Mg Ce O Mg Ce Mg O O O O Ce", "tags": "00000010100110011001011100111000000101111111001101010010101110101011111111121122221111221121212211222221111222121122121111112121212212212211222211111111111111111111", "positions_angstrom": [[5.554, 1.892, 6.375], [6.562, 4.452, 5.866], [10.26, 9.547, 7.812], [0.335, 1.472, 8.931], [4.855, 10.169, 7.739], [3.696, 0.195, 5.398], [10.287, 7.35, 10.163], [0.95, 10.071, 5.485], [1.466, 9.176, 12.596], [6.982, 8.707, 7.84], [5.445, 3.518, 6.669], [2.556, 5.217, 12.836], [3.26, 3.409, 11.266], [2.313, 3.588, 6.302], [0.058, 5.784, 8.078], [3.449, 7.422, 9.754], [4.927, 1.334, 11.509], [0.138, 5.9, 6.463], [1.889, 1.726, 8.534], [2.091, 9.772, 11.251], [4.656, 7.613, 8.644], [2.086, 7.163, 8.923], [2.105, 4.33, 14.161], [7.957, 3.746, 9.796], [2.177, 0.62, 5.858], [10.296, 10.442, 9.14], [7.975, 5.745, 12.465], [5.704, 9.555, 18.438], [7.209, 1.36, 10.323], [8.821, 9.131, 5.781], [3.919, 3.954, 6.211], [5.776, 3.847, 8.259], [0.394, 7.495, 6.113], [2.238, 0.575, 7.467], [6.264, 9.827, 5.599], [6.96, 0.279, 14.099], [7.304, 8.705, 6.226], [3.458, 1.819, 11.041], [0.775, 6.333, 9.406], [10.173, 9.442, 14.587], [9.073, 9.84, 10.032], [6.256, 5.569, 10.261], [3.256, 8.736, 10.724], [2.682, 4.945, 11.254], [7.601, 5.665, 6.309], [6.919, 4.729, 9.063], [6.203, 0.354, 11.092], [5.484, 0.777, 14.568], [7.612, 5.646, 7.931], [3.673, 6.08, 10.652], [9.173, 5.46, 5.862], [2.498, 0.762, 11.785], [2.057, 3.175, 7.85], [10.387, 9.056, 6.269], [1.073, 9.89, 10.028], [5.102, 0.3, 6.255], [6.965, 6.471, 11.397], [5.566, 8.991, 8.605], [1.284, 5.137, 10.42], [0.177, 8.524, 13.34], [7.737, 2.716, 11.04], [7.103, 7.134, 5.772], [6.898, 10.406, 12.493], [1.957, 2.213, 5.436], [9.146, 8.346, 10.733], [1.336, 4.87, 5.952], [5.805, 9.644, 10.093], [5.895, 7.181, 12.39], [9.208, 2.622, 11.75], [9.407, 8.495, 12.326], [3.148, 1.571, 9.503], [7.211, 9.368, 14.927], [10.399, -0.268, 19.322], [8.281, 9.718, 19.248], [10.447, 8.37, 18.394], [1.453, 6.937, 21.858], [0.778, 4.168, 19.202], [2.893, 2.929, 18.13], [8.453, 5.572, 23.334], [10.203, 4.272, 22.963], [4.956, 1.688, 21.862], [4.956, 5.569, 23.331], [8.324, 5.445, 16.773], [3.169, 5.991, 17.947], [2.842, 4.645, 19.29], [6.772, 0.793, 19.037], [6.701, 9.521, 22.96], [6.706, 4.276, 22.961], [6.804, 3.142, 12.325], [6.493, 4.597, 19.416], [6.702, 8.049, 21.569], [7.91, 1.576, 14.519], [1.452, 1.687, 21.863], [8.685, 4.462, 19.082], [1.452, 8.377, 23.384], [8.451, 0.319, 23.338], [5.05, 9.956, 16.353], [9.882, 2.794, 18.599], [10.201, 9.523, 22.962], [3.204, 2.798, 21.577], [10.203, 2.799, 21.575], [8.45, 8.378, 23.381], [4.957, 3.129, 23.388], [1.532, 6.719, 19.737], [1.16, 1.512, 19.698], [5.533, 6.746, 19.469], [4.908, 1.307, 19.764], [4.95, 0.319, 23.333], [10.203, 8.048, 21.571], [3.203, 8.05, 21.571], [6.805, 0.652, 16.954], [8.453, 6.937, 21.856], [2.148, 7.898, 18.025], [8.659, 1.676, 19.758], [4.952, 6.937, 21.857], [3.204, 4.272, 22.964], [3.752, 0.756, 17.008], [1.454, 5.568, 23.332], [3.908, 8.293, 17.018], [6.981, 8.132, 19.089], [0.814, 7.134, 13.788], [6.718, 2.736, 18.374], [10.183, 5.969, 19.267], [3.038, 3.024, 14.333], [8.454, 3.13, 23.388], [0.468, 4.168, 14.195], [10.2, 5.52, 21.376], [5.362, 3.188, 15.653], [8.453, 1.686, 21.863], [4.691, 4.092, 19.759], [1.452, 3.126, 23.391], [3.196, 0.271, 21.377], [8.981, 3.334, 16.821], [3.203, 5.522, 21.377], [10.199, 0.27, 21.378], [3.087, 1.044, 18.944], [4.953, 8.377, 23.384], [6.7, 0.271, 21.377], [7.052, 2.562, 16.337], [2.049, 9.744, 18.876], [1.45, 0.318, 23.336], [6.705, 5.521, 21.374], [6.706, 2.799, 21.574], [3.202, 9.524, 22.962], [6.95, 7.076, 14.242], [2.367, 5.414, 15.354], [7.733, 7.623, 10.537], [6.477, 5.197, 17.514], [4.06, 9.209, 14.625], [7.621, 7.564, 17.284], [8.975, 6.845, 15.294], [0.465, 6.149, 15.451], [8.46, 6.904, 19.823], [4.94, 6.489, 17.299], [3.086, 7.513, 14.692], [10.246, 5.842, 17.29], [5.059, 2.598, 13.767], [9.416, 8.934, 16.462], [3.599, 2.684, 16.291], [5.223, 6.69, 15.292], [7.624, 4.587, 15.056], [1.313, 7.896, 16.233], [10.065, 0.677, 17.656], [8.846, 3.694, 13.51]]}, "run_times": ["melt and quench of 2 cells with the learned potential PET-MAD, 64 runs (164 atoms): 2,116 to 5,305 s each on 4 vCPUs (AMD EPYC, Intel Xeon).", "r²SCAN relaxation, 128 runs (164 atoms): 418 to 20,547 s each on 16 vCPUs (AMD EPYC, Intel Xeon).", "HSE06 single point, 4 runs (164 atoms): 503 to 865 s each on 16 vCPUs (AMD EPYC, Intel Xeon)."]}